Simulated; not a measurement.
{"formula": "La6Ga5Al", "space_group": "Immm", "property": "relaxed structure and formation energy", "method": {"name": "r²SCAN", "program": "dft", "known_error": "On alloys and other crystals with few anions or none in our tests, it missed measured formation enthalpies by 0.05 eV per atom and volumes by 1.5% on average. Its competing phases and elements may have used any of our builds. Put on one zero, their energies agreed within 0.13 meV per atom in nine of ten, but about one magnetic run in fifty ended in another state."}, "notes": ["A learned potential took the relaxation's first steps, and DFT finished it. No distortion of lower symmetry was looked for, except any that an order of spins or orbitals brings, so the crystal may be unstable against one.", "The hull is built from a list of measured and predicted phases of these elements, in the same method. Most of those were relaxed by a learned potential and then loosely by DFT, which in a few left the potential's cell as it was.", "The states at the Fermi level are averaged over about 0.1 eV.", "A label such as La1 counts that element's sites, in the structure's order.", "The formation energy is relative to double hcp La, α-Ga and fcc Al.", "Our list of phases has no other structure of this formula, so none was compared."], "structure": {"cell": {"a": 5.351, "b": 7.544, "c": 16.059}, "sites": [["La", "4g", 0, 0.246, 0], ["La", "8l", 0, 0.2519, 0.3319], ["Ga", "2b", 0, 0.5, 0.5], ["Ga", "4i", 0, 0, 0.1673], ["Ga", "4j", 0.5, 0, 0.3365], ["Al", "2c", 0.5, 0.5, 0]], "relaxed_in": "r²SCAN", "before_relaxation": {"source": "a calculated one from the Alexandria database", "space_group": "Immm", "cell": {"a": 5.345, "b": 7.545, "c": 16.053}, "sites": [["La", "4g", 0, 0.2469, 0], ["La", "8l", 0, 0.2515, 0.3322], ["Ga", "2b", 0, 0.5, 0.5], ["Ga", "4i", 0, 0, 0.1673], ["Ga", "4j", 0.5, 0, 0.336], ["Al", "2c", 0.5, 0.5, 0]]}}, "values": {"formation_energy_eV_per_atom": -0.579, "energy_above_hull_meV_per_atom": 74, "cohesive_energy_eV_per_atom": 4.03, "band_gap_eV": 0.0, "states_at_fermi_level_per_eV_per_atom": 0.4, "unenhanced_sommerfeld_coefficient_mJ_per_K2_per_mol_of_atoms": 0.94, "density_g_per_cm3": 6.19, "volume_Å3_per_atom": 27.01, "magnetic_order": "none", "dimensions_of_bonding": 3, "is_polar": false, "nearest_neighbours_Å": {"La–Ga": 3.25, "La–Al": 3.29}, "neighbours": {"La1": "6 Ga (2 at 3.25, 2 at 3.26 and 2 at 3.27 Å), 2 Al at 3.29 Å and 6 La (1 at 3.71, 4 at 3.80 and 1 at 3.83 Å)", "La2": "7 Ga at 3.25 to 3.29 Å, 1 Al at 3.30 Å and 6 La (1 at 3.74, 2 at 3.75 and 3 at 3.80 Å)", "Ga1": "8 La (4 at 3.26 and 4 at 3.28 Å)", "Ga2": "8 La (2 at 3.25 and 6 at 3.27 Å) [cube]", "Ga3": "8 La (2 at 3.25, 4 at 3.28 and 2 at 3.29 Å)", "Al": "8 La (4 at 3.29 and 4 at 3.30 Å)"}, "shortest_distances_of_other_pairs_Å": {"Ga–Al": 3.75, "Ga–Ga": 3.77}, "lowest_mixture_of_other_formulas": [{"formula": "LaGa", "space_group": "Cmcm", "share_of_atoms": 0.833, "formation_energy_eV_per_atom": -0.69, "structure_is_from": "the Materials Project"}, {"formula": "LaAl", "space_group": "Cmcm", "share_of_atoms": 0.167, "formation_energy_eV_per_atom": -0.466, "structure_is_from": "the Materials Project"}], "energy_above_that_mixture_meV_per_atom": 74}, "notes_on_the_results": {"notes": ["No lower state came from starting with parallel spins."]}, "run_times": {"relaxation_and_ground_state": ["The learned potential PET-MAD, first guess at the structure, which DFT may not use (12 atoms): 13 s on 4 vCPUs (AMD EPYC).", "r²SCAN single point, 5 runs (12 atoms): from 14 s (120 k-points, light settings) to 32 s (243 k-points) on 4 vCPUs (AMD EPYC), summing to 1.9 min.", "r²SCAN relaxation (12 atoms, 135 k-points, 5 steps): 16 s on 16 vCPUs (AMD EPYC).", "r²SCAN single point with band energies (12 atoms, 144 k-points, bands at 110 k-points): 18 s on 16 vCPUs (AMD EPYC).", "Together these used 18 vCPU-minutes."]}}